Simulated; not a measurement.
{"formula": "K2ZrO3", "space_group": "Pnma", "property": "refractive index and optical absorption", "method": {"name": "r²SCAN by independent particles, moved to HSE06's gap, without excitons, local fields, phonons or spin–orbit coupling", "program": "dft", "known_error": "In our tests on 54 crystals with direct gaps over 1.2 eV, it missed the refractive index measured below the gap by 3% on average, while Abbe numbers were about a quarter too high, and absorption near the edge was often only half the measured."}, "notes": ["The remaining notes are on the crystal's structure and ground state.", "The gap in r²SCAN is typically 20 to 30% too narrow, by our tests."], "values": {"refractive_index_at_long_wavelengths": 1.74, "electronic_permittivity": 3.03, "refractive_index_at_589_nm": 1.77, "refractive_index_at_589_nm_by_polarisation": {"along a": 1.77, "along b": 1.73, "along c": 1.79}, "birefringence_at_long_wavelengths": 0.062, "birefringence_at_589_nm": 0.065, "abbe_number": 41, "onset_of_direct_absorption_at_1_per_μm_eV": 5.74, "onset_above_band_gap_eV": 0.46, "onset_of_direct_absorption_at_10_per_μm_eV": 6.17, "direct_absorption_at_589_nm_per_μm": 0, "efficiency_of_an_ideal_solar_cell_0.5_μm_thick_by_direct_absorption_percent": 0.0}, "structure": {"cell": {"a": 5.882, "b": 10.449, "c": 6.955}, "sites": [["K", "8d", 0.2337, 0.0857, 0.1135], ["Zr", "4c", 0.2774, 0.25, 0.6585], ["O", "4c", 0.3419, 0.25, 0.3899], ["O", "8d", 0.0149, 0.1214, 0.7293]], "relaxed_in": "r²SCAN", "starting_structure": "a measured one from the Crystallography Open Database"}, "ground_state": {"method": "r²SCAN", "program": "dft", "energy_above_hull_meV_per_atom": 0, "magnetic_order": "none"}, "notes_on_the_results": {"notes": ["Every transition is moved up by 0.91 eV, which makes the least direct gap 5.29 eV, as in HSE06. That is also its band gap.", "The transition across r²SCAN's least direct gap, at Γ, is forbidden or nearly so: its Kane energy 2|p|²/m is under 0.01 eV. The first transition at that point whose mean Kane energy is 1 eV or more lies 0.43 eV higher.", "Direct absorption that is under 1 per μm, but can still matter in a thick piece, begins at the least direct gap of 5.29 eV.", "Some polarisation reaches 1 per μm at 5.71 eV, and at 6.23 eV all of them do, a spread of 0.52 eV. By axis, it is first reached at 5.71 eV along a, 5.76 eV along b and 6.23 eV along c.", "Up to 12 eV, the mean ε₂, smoothed, has peaks of 5.5 at 8.2 eV and 3.4 at 10.5 eV.", "The onsets share the error of HSE06's gap. In our tests on crystals other than halides to which it gave 4 to 6 eV, HSE06 missed 14 measured band gaps by 0.4 eV on average, nearly always too narrow, and 28 edges of absorption by as much, either way."]}, "run_times": {"this_property": ["HSE06 single point with band energies (24 atoms, 18 k-points, bands at 6 k-points): 32 s on 16 vCPUs (AMD EPYC).", "r²SCAN single point with independent-particle optics, 2 runs (24 atoms, 36 k-points): 29 s (1 k-point for the optics, 66 empty bands) and 11 min (105 empty bands) on 4 vCPUs (AMD EPYC).", "Together these used 55 vCPU-minutes."]}}